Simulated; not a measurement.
{"formula": "Na3BP2O8", "space_group": "C2/c", "property": "refractive index and optical absorption", "method": {"name": "r²SCAN by independent particles, moved to HSE06's gap, without excitons, local fields, phonons or spin–orbit coupling", "program": "dft", "known_error": "In our tests on 54 crystals with direct gaps over 1.2 eV, it missed the refractive index measured below the gap by 3% on average, while Abbe numbers were about a quarter too high, and absorption near the edge was often only half the measured."}, "notes": ["The onsets share the error of HSE06's gap. In our tests on 19 crystals other than halides to which it gave over 6 eV, HSE06 missed the measured gap, mostly an edge of absorption, by 0.65 eV on average, and was usually too narrow.", "The remaining notes are on the crystal's structure and ground state.", "The gap in r²SCAN is typically 20 to 30% too narrow, by our tests."], "values": {"refractive_index_at_long_wavelengths": 1.53, "electronic_permittivity": 2.33, "refractive_index_at_589_nm": 1.54, "refractive_index_at_589_nm_by_polarisation": {"perpendicular to the bc plane": 1.53, "along b": 1.53, "along c": 1.54}, "birefringence_at_long_wavelengths": 0.015, "birefringence_at_589_nm": 0.015, "abbe_number": 86, "onset_of_direct_absorption_at_1_per_μm_eV": 7.92, "onset_above_band_gap_eV": 0.72, "onset_of_direct_absorption_at_10_per_μm_eV": 8.87, "direct_absorption_at_589_nm_per_μm": 0, "efficiency_of_an_ideal_solar_cell_0.5_μm_thick_by_direct_absorption_percent": 0.0}, "structure": {"cell": {"a": 12.571, "b": 10.264, "c": 10.155, "beta": 92.29}, "sites": [["Na", "4e", 0, 0.0403, 0.25], ["Na", "4e", 0, 0.6491, 0.25], ["Na", "8f", 0.0877, 0.3854, 0.3808], ["Na", "8f", 0.2467, 0.391, 0.7317], ["B", "8f", 0.1343, 0.1104, 0.9988], ["P", "8f", 0.0857, 0.142, 0.5421], ["P", "8f", 0.16, 0.3708, 0.0614], ["O", "8f", 0.035, 0.1235, 0.9196], ["O", "8f", 0.0954, 0.1606, 0.3957], ["O", "8f", 0.0969, 0.4411, 0.1627], ["O", "8f", 0.1297, 0.401, 0.9198], ["O", "8f", 0.1316, 0.2502, 0.6249], ["O", "8f", 0.1349, 0.0059, 0.5881], ["O", "8f", 0.1514, 0.2196, 0.0901], ["O", "8f", 0.2193, 0.0953, 0.9056]], "relaxed_in": "r²SCAN", "starting_structure": "a measured one from the Crystallography Open Database"}, "ground_state": {"method": "r²SCAN", "program": "dft", "energy_above_hull_meV_per_atom": 0, "magnetic_order": "none"}, "notes_on_the_results": {"notes": ["Every transition is moved up by 1.15 eV, which makes the least direct gap 7.19 eV, as in HSE06. That is also its band gap.", "The transition across r²SCAN's least direct gap, at Γ, is forbidden or nearly so: its Kane energy 2|p|²/m is under 0.01 eV. The first transition at that point whose mean Kane energy is 1 eV or more lies 1.30 eV higher.", "Direct absorption that is under 1 per μm, but can still matter in a thick piece, begins at the least direct gap of 7.19 eV.", "Some polarisation reaches 1 per μm at 7.76 eV, and at 8.03 eV all of them do, a spread of 0.28 eV. The first polarisation lies at 11° from c and the last along b, 90° apart.", "Up to 14 eV, the mean ε₂, smoothed by 0.1 eV, has a peak of 2.7 at 12.4 eV."]}, "run_times": {"this_property": ["HSE06 single point with band energies (56 atoms, 8 k-points, bands at 3 k-points): 41 s on 16 vCPUs (AMD EPYC).", "r²SCAN single point with independent-particle optics (56 atoms, 36 k-points, 335 bands, k·p interpolation between the k-points): 73 s on 16 vCPUs (AMD EPYC).", "r²SCAN single point with independent-particle optics (56 atoms, 36 k-points, 1 k-point for the optics, 105 empty bands): 36 s on 16 vCPUs (Intel Xeon).", "Together these used 40 vCPU-minutes."]}}